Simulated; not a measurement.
{"title": "On amorphous HfF₄, one Hf atom takes 1 NH₃", "sort": "ligand addition", "process": "A model of a step in thermal atomic layer etching. Materials and reagents are varied systematically, so this pair needn't be a known or workable etch.", "surface": "amorphous HfF₄. The reacting atom is one of the top Hf atoms, chosen for its low coordination. It starts with 6 F as neighbours, of which 2 F are terminal.", "notation": "Each energy is that of its equation's right side less the left, so it's negative where energy is released. What isn't in square brackets is a gas.", "series": [{"series": "On fluorides and fluorinated surfaces, a metal atom takes 1 NH₃", "what_changes": "the surface", "here": "amorphous HfF₄"}, {"series": "On surfaces of HfF₄, a metal atom takes 1 NH₃", "what_changes": "the face or the site", "here": "amorphous HfF₄"}, {"series": "On amorphous HfF₄, one Hf atom takes 1 of a neutral base", "what_changes": "the ligand", "here": "NH₃"}, {"series": "On amorphous HfF₄, one Hf atom takes one NH₃ after another", "what_changes": "their number", "here": 1}], "method": {"slab": "The slab is the lowest of 16 melts that were quenched within about 25 ps by the learned potential PET-MAD with D3(BJ). Both its sides were relaxed in r²SCAN+rVV10 before its lowest atoms were held. For this record DFT relaxed all but the 41 held atoms of the slab's 105 (Hf₂₁F₈₄), in a periodic cell of 11.80 by 11.80 Å at 90° (1.39 nm²) that is 30 Å high.", "dft": "Plane-wave PAW DFT in our DFT code, with a cutoff of 570 eV (around which the plane waves fade out), the Γ point alone, Gaussian smearing of 0.02 eV and a dipole correction. Each gas is one molecule in a box, at the same cutoff. Structures were converged on r²SCAN+rVV10's own forces, to 0.03 eV/Å unless a doubt says otherwise, by our optimiser, in which a learned potential only chooses the next point. Each energy is then a single point with a search for lower electronic states, magnetic ones included. The values in HSE06-D3(BJ), rev-vdW-DF2, RPBE and ωB97M-V are such single points on r²SCAN+rVV10's structures, and not those methods' own minima or saddles. RPBE has no dispersion term, so can put a state that dispersion binds, as it does a large adsorbed molecule, far too high.", "search": "Each changed surface was searched with the potential PET-MAD-S 1.6, learned from r²SCAN without spin, with D3(BJ) added, in 144 to 480 relaxations from random starts, short hot dynamics, ligands placed anew and hops of anions. Only forms in which every ligand is whole and bonded to the reacting atom, and no other metal atom has moved by over 1.6 Å, were counted. Those counts include a deeper search, from new starts and with more moves of anions, for the surface without its Hf atom and 4 F. Molecules' shapes and spins were searched with the learned potential OrbMol-v2. DFT relaxed the lowest one or few of each, and its own lowest is given. A lower form may exist."}, "known_errors": ["This sort of step hasn't been checked against measurements on surfaces.", "A search with twice the effort and another seed led DFT to a form of one of the changed surfaces over 0.1 eV lower in 11 of 46 repeated cases (by up to 1.33 eV). Those repeats were made without any deeper search. On halides, slabs with 1.5 to 2.1 times the atoms changed 12 cases' energies by 0.076 eV on average (2.1% of their mean size), and by at most 0.22. VASP, on the same structures and where it found the same total moments, changed 26 cases' energies by 0.035 eV on average (1.3% of their mean size), and by at most 0.18. A finer k-mesh changed 24 cases' energies by 0.007 eV on average (0.2% of their mean size), and by at most 0.08.", "With two or more ligands on the atom, one search alone can miss a far lower form. ", "Molecules and crystals passed our check of the changes between like cases, against measured or tabulated enthalpies, which include the vibrations that these energies lack. r²SCAN+rVV10's mean errors, with their shares of the enthalpies' mean size, were 0.17 eV (5%) for 19 sublimations of halides, 0.10 eV (9%) for 13 gaseous dimers and adducts, 0.31 eV (33%) for 9 gas reactions that each exchange two to four F for Cl (half of it from InF₃ alone) and 0.33 eV (35%) for 4 reactions that form gaseous acetylacetonates. In the first two groups its values mostly lie above the enthalpies. On r²SCAN+rVV10's structures the four shares were 4, 8, 50 and 52% in HSE06-D3(BJ); 11, 10, 39 and 46% in rev-vdW-DF2; 43, 42, 41 and 53% in RPBE; 4, 5, 35 and 24% in ωB97M-V.", "Energies are electronic ones, extrapolated to no smearing, with no zero-point, thermal or entropy terms and no spin–orbit coupling. They hold for this slab and coverage, and the slab's size wasn't varied for this case.", "These are differences between minima. No barrier was calculated, nor any decomposition of the ligands, and each gas is the one written molecule, though some would condense or form larger ones."], "doubts": ["An amorphous surface has many unlike sites, and this is one site of one small model."], "values": [{"quantity": "energy to take up the last ligand", "definition": "[the starting surface] + NH₃ → [the surface with 1 NH₃ on its Hf atom]", "eV": {"r²SCAN+rVV10": -1.75, "HSE06-D3(BJ)": -1.65, "rev-vdW-DF2": -1.54, "RPBE": -0.96, "ωB97M-V": -1.72}, "agreement": "The 4 methods with dispersion agree on the sign, and span 0.21 eV, or 12% of r²SCAN+rVV10's value. RPBE, without dispersion, has the same sign as r²SCAN+rVV10."}, {"quantity": "energy for the atom to leave with its ligands", "definition": "[the surface with 1 NH₃ on its Hf atom] → [the surface without its Hf atom and 4 F] + HfF₄(NH₃)", "eV": {"r²SCAN+rVV10": 3.62, "HSE06-D3(BJ)": 3.32, "rev-vdW-DF2": 2.78, "ωB97M-V": 3.66}}, {"quantity": "energy for the atom to leave as its plain halide", "definition": "[the starting surface] → [the surface without its Hf atom and 4 F] + HfF₄", "eV": {"r²SCAN+rVV10": 3.0, "HSE06-D3(BJ)": 2.72, "rev-vdW-DF2": 2.23, "ωB97M-V": 3.05}}, {"quantity": "energy of the whole removal from this site", "definition": "[the starting surface] + NH₃ → [the surface without its Hf atom and 4 F] + HfF₄(NH₃)", "eV": {"r²SCAN+rVV10": 1.87, "HSE06-D3(BJ)": 1.66, "rev-vdW-DF2": 1.24, "RPBE": -0.02, "ωB97M-V": 1.94}, "agreement": "The 4 methods with dispersion agree on the sign, and span 0.70 eV, or 37% of r²SCAN+rVV10's value."}], "states": {"about": "All of these are r²SCAN+rVV10's, unless a key names another method. An atom's number is its place in the cell, and a bonded neighbour is any atom within about 1.3 times the sum of the covalent radii. A slab's gap and edges are those of the whole thin slab at its k-points, surface states and underside included, so they aren't the material's own. Where a molecule has no bound empty level, its LUMO is a state of its box. The dipole is the whole cell's, and is positive where its positive end is on top. Numbers differ from state to state. Positions are those of the reacting atom, its ligands and their bonded neighbours, or of the atoms around a vacancy, with the vacuum along +z.", "each": [{"state": "the starting surface", "formula": "Hf₂₁F₈₄", "bonded_neighbours_Å": {"Hf101": "F58 1.88, F29 1.88, F81 2.06, F43 2.08, F40 2.08, F64 2.14"}, "bonds_that_tie_it_to_the_surface_Å": {"Hf101": [2.06, 2.08, 2.08, 2.14]}, "bader_charges_e": {"Hf101": 2.89}, "gap_eV": {"r²SCAN+rVV10": 6.51, "HSE06-D3(BJ)": 8.09}, "band_edges_from_the_vacuum_eV": {"r²SCAN+rVV10": {"highest_filled": -10.42, "lowest_empty": -3.9}, "HSE06-D3(BJ)": {"highest_filled": -11.54, "lowest_empty": -3.45}}, "dipole_e_Å": 0.31, "positions_Å": "F29 11.54 6.23 16.30; F40 10.16 8.56 15.70; F43 10.86 7.35 13.63; F58 8.60 5.91 16.45; F64 8.46 6.97 13.86; F81 10.44 4.86 14.20; Hf101 9.96 6.53 15.32"}, {"state": "the surface with 1 NH₃ on its Hf atom", "formula": "Hf₂₁NH₃F₈₄", "other_starts_relaxed_by_dft_lie_higher_by_eV": [0.17, 0.17, 0.17], "bonded_neighbours_Å": {"Hf101": "F29 1.89, F58 1.92, F43 2.09, F64 2.11, F81 2.15, F40 2.26, N106 2.29"}, "bonds_that_tie_it_to_the_surface_Å": {"Hf101": [2.09, 2.11, 2.15, 2.26]}, "ligands'_bonds_to_metal_atoms_Å": ["NH₃: N106–Hf101 2.29"], "rise_from_its_starting_place_Å": -0.05, "bader_charges_e": {"Hf101": 2.87, "N106": -1.17, "sum over the ligands": 0.14}, "gap_eV": {"r²SCAN+rVV10": 6.55, "HSE06-D3(BJ)": 8.02}, "band_edges_from_the_vacuum_eV": {"r²SCAN+rVV10": {"highest_filled": -9.71, "lowest_empty": -3.15}, "HSE06-D3(BJ)": {"highest_filled": -10.71, "lowest_empty": -2.69}}, "dipole_e_Å": 0.81, "positions_Å": "F29 10.83 6.08 16.74; F40 10.15 8.56 15.64; F43 10.98 7.16 13.81; F58 8.45 4.92 15.31; F64 8.51 7.23 13.74; F81 10.70 4.80 14.20; Hf101 9.70 6.38 15.26; N106 8.10 7.16 16.71; H107 7.33 6.49 16.75; H108 7.68 8.06 16.50; H109 8.48 7.23 17.65"}, {"state": "NH₃", "formula": "NH₃", "bader_charges_e": {"N1": -1.05}}, {"state": "the surface without its Hf atom and 4 F", "formula": "Hf₂₀F₈₀", "other_starts_relaxed_by_dft_lie_higher_by_eV": [0.06, 0.06, 0.12, 0.28], "bonded_neighbours_Å": {"F39": "Hf86 2.06, Hf93 2.19", "F60": "Hf91 1.89", "Hf86": "F40 1.87, F39 2.06, F75 2.07, F38 2.09, F29 2.10, F41 2.11, F4 2.19", "Hf85": "F17 2.03, F23 2.03, F69 2.04, F49 2.05, F10 2.07, F77 2.08, F63 2.14", "Hf91": "F60 1.89, F30 1.95, F72 2.06, F28 2.10, F66 2.12, F59 2.15, F26 2.18", "F54": "Hf88 1.89", "F77": "Hf85 2.08, Hf99 2.17", "Hf88": "F34 1.89, F54 1.89, F79 2.11, F19 2.13, F64 2.19, F72 2.19, F8 2.30"}, "gap_eV": {"r²SCAN+rVV10": 6.17, "HSE06-D3(BJ)": 7.77}, "dipole_e_Å": 0.2, "positions_Å": "F39 10.83 -3.71 14.05; F54 17.35 -6.09 15.37; F60 8.37 -4.95 13.74; F77 12.93 -8.37 13.70; Hf85 11.38 -7.84 12.42; Hf86 11.46 -1.85 14.67; Hf88 15.67 -5.58 14.66; Hf91 7.07 -4.49 12.45"}, {"state": "HfF₄(NH₃)", "formula": "HfNH₃F₄", "bonded_neighbours_Å": {"Hf1": "F3 1.90, F4 1.91, F2 1.91, F5 1.91, N6 2.42"}, "bader_charges_e": {"Hf1": 2.79, "F2": -0.72, "F4": -0.72, "F5": -0.72, "N6": -1.13}, "homo_lumo_gap_eV": {"r²SCAN+rVV10": 8.11, "HSE06-D3(BJ)": 8.75}, "positions_Å": "Hf1 7.92 7.56 7.77; F2 9.17 6.29 7.09; F3 6.47 6.39 8.19; F4 8.27 8.29 9.49; F5 7.05 8.70 6.50; N6 9.75 9.04 7.22; H7 9.48 9.72 6.52; H8 10.54 8.52 6.85; H9 10.07 9.55 8.03"}, {"state": "HfF₄", "formula": "HfF₄", "bonded_neighbours_Å": {"Hf1": "F5 1.89, F2 1.89, F4 1.89, F3 1.89"}, "bader_charges_e": {"Hf1": 2.78, "F5": -0.69}}]}, "run_times": ["r²SCAN+rVV10 relaxation in our DFT code, with the learned potential PET-MAD choosing the steps, 15 runs (100 to 109 atoms): 50 to 250 s each on 16 vCPUs (AMD EPYC, Intel Xeon).", "r²SCAN+rVV10 single point in our DFT code, with a search for lower electronic states, 15 runs (100 to 109 atoms): 89 to 973 s each on 16 vCPUs (AMD EPYC, Intel Xeon).", "search for low forms with the learned potential PET-MAD and D3(BJ), 5 runs (100 to 109 atoms): 953 to 3,853 s each on 16 vCPUs (AMD EPYC, Intel Xeon).", "search for low forms with the learned potential PET-MAD and D3(BJ) (105 atoms): 1,984 s on 32 vCPUs (AMD EPYC).", "rev-vdW-DF2 single point in our DFT code, with a search for lower electronic states, 4 runs (100 to 109 atoms): 50 to 147 s each on 16 vCPUs (AMD EPYC, AMD EPYC 9755, Intel Xeon).", "RPBE single point in our DFT code, with a search for lower electronic states, 4 runs (100 to 109 atoms): 32 to 88 s each on 16 vCPUs (AMD EPYC, Intel Xeon).", "HSE06-D3(BJ) single point in our DFT code, with a search for lower electronic states (105 atoms): 20 s on one H200.", "ωB97M-V single point in our DFT code, with a search for lower electronic states (105 atoms): 47 s on one H200.", "HSE06-D3(BJ) single point in our DFT code, with a search for lower electronic states, 3 runs (100 to 109 atoms): 699 to 1,481 s each on 16 vCPUs (Intel Xeon).", "ωB97M-V single point in our DFT code, with a search for lower electronic states, 3 runs (100 to 109 atoms): 2,363 to 3,282 s each on 16 vCPUs (Intel Xeon).", "search for a molecule's low forms with the learned potential OrbMol-v2, 3 runs (5 to 9 atoms): 15 to 17 s each on 8 vCPUs (AMD EPYC, Intel Xeon).", "r²SCAN+rVV10 relaxation of a molecule in our DFT code, with the learned potential OrbMol-v2 choosing the steps, 3 runs (4 to 9 atoms): 15 to 30 s each on 16 vCPUs (AMD EPYC).", "r²SCAN+rVV10 single point of a molecule in our DFT code, with a search for lower electronic states, 3 runs (4 to 9 atoms): 36 to 98 s each on 8 vCPUs (AMD EPYC).", "rev-vdW-DF2 single point of a molecule in our DFT code, with a search for lower electronic states, 3 runs (4 to 9 atoms): 22 to 71 s each on 8 vCPUs (AMD EPYC).", "RPBE single point of a molecule in our DFT code, with a search for lower electronic states, 3 runs (4 to 9 atoms): 11 to 18 s each on 8 vCPUs (AMD EPYC).", "HSE06-D3(BJ) single point of a molecule in our DFT code, with a search for lower electronic states (4 atoms): 23 s on 8 vCPUs (AMD EPYC).", "ωB97M-V single point of a molecule in our DFT code, with a search for lower electronic states (4 atoms): 68 s on 8 vCPUs (AMD EPYC).", "HSE06-D3(BJ) single point of a molecule in our DFT code, with a search for lower electronic states, 2 runs (5 to 9 atoms): 9 to 11 s each on one H200.", "ωB97M-V single point of a molecule in our DFT code, with a search for lower electronic states (9 atoms): 18 s on one H200.", "ωB97M-V single point of a molecule in our DFT code, with a search for lower electronic states (5 atoms): 17 s on one H100."]}